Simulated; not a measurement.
{"material": "amorphous SiO₂/largely crystalline HfO₂ with an oxide layer of 75% Dy and 25% Ge", "family": "dipole layers between amorphous silica and largely crystalline hafnia", "design": {"dopant": "Ge", "codopant": "Dy", "share": 75}, "added_cations_1e14_per_cm2": {"Dy": 5.44, "Ge": 1.81}, "method": "Learned potentials made this structure. NEP89 quenched the two films, and PET-MAD relaxed them, and then, with every mass set to 25 u, melted the middle of the stack at 5000 K, held it at 3200 K for 4.5 ps, cooled it to 1400 K in 9 ps and then to 100 K, and relaxed it. r²SCAN in our DFT code at 500 eV (PAW, Γ point, dipole correction) then relaxed it for up to 12 steps, towards 0.12 eV/Å. Atoms tagged 0 stayed where the potentials put them, and those tagged 2 moved as one body. The undoped stacks' and crystalline oxides' values were calculated beforehand in our DFT code, with the same PAW files. A threshold shift is the vacuum step of a blank, which is the same stack with a layer of HfO₂, less this stack's. The learned potential is poor for open 4f shells, so it melted Y in place of Dy, and only the DFT relaxation tells the two apart. There Dy is trivalent, with its 4f electrons held in the core, so their levels are left out of the gap.", "check_against_measurements": "This method missed its check: for six elements, differences between mean shifts were 0.32 V off, where 0.25 was allowed and predicting no change gives 0.44. That supports a large change's direction, and not its size. The other quantities are unchecked. Measured with Dy alone, in other stacks: about −0.25 V from a 1 nm cap, of which an unknown share reached the interface (Van Elshocht et al., Journal of Vacuum Science and Technology B 27, 209, 2009). No measured shift was compared for Ge.", "limits": "There is no silicon channel, gate metal or fixed charge, and the layer was put at the interface by hand. The potentials have no explicit long-range electrostatics. PET-MAD's energies favour large dipoles more than r²SCAN's do, so it probably exaggerates differences between layers. The slab's free faces can set its gap. The melt's height is fixed by an assumed volume for each oxide, which the added thickness mostly repeats.", "note": "This is one small glass. Its step scatters from glass to glass by 0.6 to 1.2 V, depending on the layer, so only the mean of many is a prediction. A state's shares are as our DFT code divides it among the atoms, and another division would give other shares.", "caution": "Some of these results are doubtful; see the notes after them.", "zero_of_the_shifts": "The blank only adds HfO₂ to HfO₂, which should shift nothing, yet its vacuum step lies 0.26 ± 0.05 V from that of the stack with no layer, for an unknown cause. So the zero of these shifts is unsure by about that much, and those from the blank were mostly more negative than the measured ones.", "threshold_shift_of_all_cells_V": {"mean": -0.312, "standard_error": 0.073, "cells": 125, "mean_from_the_stack_with_no_layer": -0.043}, "r2SCAN": {"vacuum_step_hafnia_less_silica_eV": -1.115, "slab_gap_eV": 4.03, "highest_filled_state_shares": {"O": 0.95, "Si": 0.0, "Hf": 0.01, "Ge": 0.0, "Dy": 0.03}, "lowest_empty_state_shares": {"O": 0.43, "Si": 0.01, "Hf": 0.52, "Ge": 0.01, "Dy": 0.02}, "threshold_shift_V": -0.224, "largest_force_left_eV_per_angstrom": 0.053, "dopants": {"Dy": {"effective_coordination_number": 5.08, "oxygen_bond_angstrom": 2.257, "share_of_its_oxygens_on_Si": 0.32, "share_of_its_oxygens_on_Hf": 0.64}, "Ge": {"effective_coordination_number": 3.96, "oxygen_bond_angstrom": 1.766, "share_of_its_oxygens_on_Si": 0.25, "share_of_its_oxygens_on_Hf": 0.62}}, "Si_O_Si_bridges": 44, "oxygens_on_one_Si": 8, "O_O_bonds": 0}, "structure_from_the_learned_potentials": {"cell_angstrom": [10.5, 10.5, 30.0], "elements": "O Si O O O O Si O O O Si O O O Si O O Si O Si O Si O O O Si O Si Si O Si Si O O O O Si O O O O O Si O O O O O Si Si Si Si O O O O O O O O Si O O Si Si Si O O Si O Si O Hf O O O Hf Hf Hf O O O Hf Hf O O O Hf Hf O O Hf O O O O Hf O O Hf Hf Hf O O O O O O Hf O Hf O O O O O Hf O Hf Hf O Hf O Hf O O O O O O Hf O Hf O O O O O Hf Hf O O O O O O O Ge O Dy O O O O O Dy Dy O Ge O Dy Dy O Dy O", "tags": "101011110110010110111010100010111101110000100001001010100100000101101100222222211122122112121111122112221122211121212121212121212211221212111211111111111111111111111", "positions_angstrom": [[0.349, 6.735, 14.281], [9.276, 6.598, 9.195], [5.345, 0.147, 10.932], [2.996, 5.014, 5.478], [8.494, 3.303, 10.651], [6.117, 9.535, 13.127], [0.491, 5.291, 13.516], [0.451, 10.127, 12.706], [1.563, 6.036, 7.209], [9.649, 4.783, 12.704], [3.257, 1.285, 13.18], [9.256, 2.443, 7.763], [2.486, 1.594, 9.203], [4.901, 1.311, 13.372], [8.118, 1.306, 7.652], [9.226, 0.749, 10.937], [4.414, 4.749, 12.597], [5.619, 5.34, 8.749], [3.956, 8.632, 11.834], [3.876, 9.977, 10.894], [7.079, 4.723, 12.276], [3.418, 9.474, 7.732], [2.717, 3.762, 10.673], [8.483, 7.932, 8.677], [4.425, 7.761, 14.353], [4.455, 5.193, 6.181], [5.246, 6.572, 5.819], [1.819, 4.564, 6.546], [0.866, 7.026, 15.826], [4.248, 5.209, 7.839], [5.94, 0.503, 12.39], [1.621, 2.712, 10.041], [1.816, 0.322, 17.29], [9.926, 1.701, 13.549], [0.328, 7.123, 9.142], [5.891, 6.985, 12.366], [10.364, 0.996, 12.113], [1.822, 5.275, 12.604], [0.644, 3.569, 9.05], [4.739, 2.2, 7.895], [10.146, 8.079, 6.768], [4.772, 8.794, 7.157], [5.083, 8.25, 12.962], [6.522, 4.073, 8.23], [7.016, 1.912, 6.618], [3.622, 9.763, 9.335], [6.17, 6.789, 8.277], [7.089, 1.541, 11.943], [5.922, 2.996, 7.139], [5.887, 7.631, 6.904], [7.986, 1.719, 10.568], [8.675, 8.676, 7.251], [2.637, 0.565, 14.492], [8.685, 10.321, 7.3], [0.82, 2.05, 11.269], [0.257, 4.085, 6.443], [2.465, 3.141, 7.067], [6.722, 7.366, 18.512], [2.119, 8.528, 7.585], [7.323, 1.287, 9.066], [10.026, 3.853, 7.896], [3.101, 0.407, 6.999], [5.366, 3.873, 5.879], [5.69, 5.467, 11.895], [0.922, 7.451, 7.648], [8.522, 4.692, 11.52], [8.732, 6.047, 10.631], [9.201, 5.213, 8.296], [2.933, 4.153, 12.227], [5.416, 5.334, 10.317], [3.167, 1.871, 7.747], [7.318, 8.254, 6.414], [9.711, 2.424, 22.992], [8.356, 9.428, 24.453], [3.105, 5.924, 24.462], [8.355, 5.923, 24.454], [9.724, 5.922, 22.985], [7.054, 4.171, 24.092], [9.723, 9.425, 22.984], [9.516, 5.957, 20.869], [9.367, 4.43, 18.807], [6.99, 9.549, 19.997], [1.809, 7.673, 24.092], [7.06, 7.674, 24.084], [1.777, 6.004, 20.615], [8.297, 0.688, 22.502], [5.906, 2.426, 24.52], [0.134, 2.63, 18.916], [8.095, 7.765, 20.33], [3.047, 4.166, 22.511], [0.761, 8.594, 16.115], [1.801, 0.676, 24.099], [1.481, 4.36, 18.718], [4.165, 9.395, 20.9], [6.741, 4.347, 18.529], [4.212, 7.569, 19.035], [5.54, 9.142, 18.58], [0.653, 2.424, 24.522], [5.576, 4.171, 22.708], [5.629, 2.442, 19.114], [2.863, 4.165, 20.357], [4.471, 5.924, 22.99], [0.328, 4.171, 22.709], [5.916, 5.929, 24.512], [4.247, 4.1, 18.862], [9.522, 2.559, 20.753], [3.06, 7.676, 22.508], [5.575, 0.678, 22.708], [4.459, 2.425, 22.999], [4.254, 2.437, 20.833], [3.098, 0.646, 20.416], [4.266, 5.742, 20.874], [5.917, 9.422, 24.514], [6.996, 2.488, 20.6], [5.586, 7.675, 22.696], [9.351, 9.375, 20.899], [7.054, 0.677, 24.091], [6.944, 5.947, 20.579], [4.471, 9.426, 22.992], [0.574, 9.599, 18.117], [3.097, 2.427, 24.48], [2.736, 7.871, 20.347], [8.298, 4.165, 22.503], [8.069, 4.224, 20.415], [0.664, 5.927, 24.516], [1.766, 9.723, 19.978], [3.105, 9.427, 24.464], [7.608, 1.334, 18.533], [0.327, 0.678, 22.709], [3.046, 0.688, 22.513], [5.387, 5.872, 19.19], [5.033, 6.009, 16.706], [1.802, 4.171, 24.098], [8.348, 2.426, 24.471], [0.646, 4.222, 14.693], [0.338, 7.674, 22.699], [0.054, 6.046, 16.863], [8.311, 7.676, 22.498], [8.411, 0.659, 20.334], [0.308, 6.071, 19.207], [9.294, 7.466, 18.754], [0.663, 9.421, 24.515], [7.676, 1.719, 15.663], [9.447, 10.288, 16.682], [0.127, 2.73, 16.898], [10.084, 0.657, 19.096], [3.551, 3.042, 15.89], [7.85, 0.547, 16.926], [1.411, 7.707, 18.709], [0.498, 10.461, 14.83], [2.969, 0.515, 11.77], [6.569, 9.848, 17.02], [7.743, 4.659, 15.706], [1.824, 2.267, 20.034], [4.149, 8.905, 16.828], [9.224, 3.111, 15.12], [5.653, 3.842, 16.049], [2.454, 6.505, 15.966], [4.08, 7.352, 16.04], [2.76, 2.817, 13.112], [1.873, 4.138, 16.479], [8.198, 5.889, 17.368], [5.5, 2.106, 17.172], [3.806, 0.807, 16.48], [4.487, 0.557, 18.879]]}, "structure_after_r2SCAN": {"cell_angstrom": [10.5, 10.5, 30.0], "elements": "O Si O O O O Si O O O Si O O O Si O O Si O Si O Si O O O Si O Si Si O Si Si O O O O Si O O O O O Si O O O O O Si Si Si Si O O O O O O O O Si O O Si Si Si O O Si O Si O Hf O O O Hf Hf Hf O O O Hf Hf O O O Hf Hf O O Hf O O O O Hf O O Hf Hf Hf O O O O O O Hf O Hf O O O O O Hf O Hf Hf O Hf O Hf O O O O O O Hf O Hf O O O O O Hf Hf O O O O O O O Ge O Dy O O O O O Dy Dy O Ge O Dy Dy O Dy O", "tags": "101011110110010110111010100010111101110000100001001010100100000101101100222222211122122112121111122112221122211121212121212121212211221212111211111111111111111111111", "positions_angstrom": [[0.296, 6.789, 14.0], [9.276, 6.598, 9.195], [5.378, 0.183, 10.913], [2.996, 5.014, 5.478], [8.462, 3.313, 10.569], [6.135, 9.565, 13.105], [0.49, 5.332, 13.299], [0.464, 10.168, 12.633], [1.563, 6.036, 7.209], [9.627, 4.748, 12.586], [3.262, 1.352, 13.075], [9.256, 2.443, 7.763], [2.486, 1.594, 9.203], [4.906, 1.354, 13.323], [8.118, 1.306, 7.652], [9.273, 0.776, 10.822], [4.402, 4.855, 12.582], [5.619, 5.34, 8.749], [4.009, 8.643, 11.758], [3.915, 10.004, 10.866], [7.051, 4.694, 12.234], [3.418, 9.474, 7.732], [2.8, 3.788, 10.553], [8.483, 7.932, 8.677], [4.415, 7.71, 14.189], [4.455, 5.193, 6.181], [5.246, 6.572, 5.819], [1.819, 4.564, 6.546], [0.764, 7.084, 15.553], [4.248, 5.209, 7.839], [5.971, 0.534, 12.375], [1.654, 2.738, 10.013], [1.706, 0.333, 17.006], [9.892, 1.761, 13.398], [0.328, 7.123, 9.142], [5.995, 7.031, 12.285], [10.386, 1.019, 12.018], [1.801, 5.328, 12.362], [0.644, 3.569, 9.05], [4.739, 2.2, 7.895], [10.146, 8.079, 6.768], [4.772, 8.794, 7.157], [5.135, 8.27, 12.874], [6.522, 4.073, 8.23], [7.016, 1.912, 6.618], [3.622, 9.763, 9.335], [6.17, 6.789, 8.277], [7.146, 1.54, 11.932], [5.922, 2.996, 7.139], [5.887, 7.631, 6.904], [8.002, 1.72, 10.537], [8.675, 8.676, 7.251], [2.593, 0.633, 14.342], [8.685, 10.321, 7.3], [0.852, 2.107, 11.241], [0.257, 4.085, 6.443], [2.465, 3.141, 7.067], [6.613, 7.478, 18.167], [2.119, 8.528, 7.585], [7.323, 1.287, 9.066], [10.026, 3.853, 7.896], [3.101, 0.407, 6.999], [5.366, 3.873, 5.879], [5.706, 5.512, 11.87], [0.922, 7.451, 7.648], [8.474, 4.683, 11.444], [8.668, 6.063, 10.6], [9.201, 5.213, 8.296], [2.96, 4.223, 12.102], [5.397, 5.345, 10.307], [3.167, 1.871, 7.747], [7.318, 8.254, 6.414], [9.638, 2.505, 22.619], [8.283, 9.509, 24.08], [3.032, 6.005, 24.089], [8.283, 6.005, 24.081], [9.651, 6.004, 22.612], [6.981, 4.252, 23.718], [9.65, 9.506, 22.61], [9.423, 6.031, 20.506], [9.251, 4.501, 18.434], [6.911, 9.648, 19.656], [1.736, 7.755, 23.719], [6.988, 7.756, 23.71], [1.684, 6.065, 20.28], [8.224, 0.769, 22.129], [5.833, 2.507, 24.147], [0.03, 2.691, 18.583], [8.004, 7.855, 19.967], [2.974, 4.248, 22.138], [0.637, 8.641, 15.852], [1.728, 0.757, 23.726], [1.359, 4.418, 18.42], [4.117, 9.469, 20.495], [6.64, 4.416, 18.187], [4.096, 7.619, 18.683], [5.411, 9.224, 18.311], [0.58, 2.505, 24.149], [5.503, 4.253, 22.334], [5.551, 2.534, 18.764], [2.776, 4.232, 20.01], [4.398, 6.006, 22.617], [0.255, 4.253, 22.336], [5.843, 6.01, 24.139], [4.126, 4.165, 18.491], [9.429, 2.66, 20.4], [2.987, 7.757, 22.135], [5.502, 0.759, 22.334], [4.386, 2.507, 22.626], [4.158, 2.515, 20.475], [2.989, 0.725, 20.055], [4.18, 5.809, 20.506], [5.844, 9.504, 24.14], [6.89, 2.583, 20.273], [5.513, 7.757, 22.323], [9.277, 9.441, 20.525], [6.981, 0.758, 23.718], [6.862, 6.034, 20.203], [4.398, 9.507, 22.618], [0.442, 9.632, 17.863], [3.024, 2.508, 24.107], [2.642, 7.923, 20.008], [8.225, 4.246, 22.13], [7.97, 4.3, 20.058], [0.591, 6.009, 24.143], [1.667, 9.77, 19.699], [3.032, 9.508, 24.091], [7.55, 1.453, 18.208], [0.254, 0.76, 22.335], [2.973, 0.769, 22.14], [5.288, 5.942, 18.822], [4.914, 6.034, 16.485], [1.73, 4.252, 23.725], [8.275, 2.507, 24.098], [0.682, 4.268, 14.463], [0.265, 7.756, 22.326], [-0.067, 6.092, 16.556], [8.238, 7.758, 22.125], [8.324, 0.736, 19.984], [0.207, 6.134, 18.873], [9.209, 7.56, 18.406], [0.59, 9.503, 24.142], [7.678, 1.764, 15.322], [9.291, 10.276, 16.473], [0.073, 2.751, 16.563], [10.012, 0.74, 18.803], [3.475, 3.058, 15.647], [7.726, 0.623, 16.614], [1.318, 7.761, 18.393], [0.447, 10.617, 14.758], [2.993, 0.551, 11.691], [6.355, 10.021, 16.723], [7.63, 4.747, 15.388], [1.735, 2.328, 19.675], [4.029, 8.972, 16.558], [9.169, 3.238, 14.846], [5.551, 3.917, 15.701], [2.349, 6.552, 15.725], [3.963, 7.391, 15.85], [2.8, 2.89, 12.979], [1.851, 4.189, 16.243], [8.089, 5.97, 17.044], [5.497, 2.188, 16.826], [3.792, 0.845, 16.234], [4.382, 0.673, 18.532]]}, "notes_on_the_results": {"known_limit": "Where our DFT code holds a lanthanide's 4f shell in the core, it uses pslibrary's PAW files with an added f projector. That projector was set by agreement with VASP, so a repeat in VASP isn't wholly independent. "}, "run_times": ["melt and quench of 2 cells with the learned potential PET-MAD, 64 runs (165 atoms): 2,456 to 5,057 s each on 4 vCPUs (AMD EPYC, Intel Xeon).", "r²SCAN relaxation in our DFT code, 128 runs (165 atoms): 150 to 1,393 s each on 16 vCPUs (AMD EPYC, Intel Xeon).", "HSE06 single point in our DFT code, 3 runs (165 atoms): 461 to 1,679 s each on 16 vCPUs (AMD EPYC, Intel Xeon)."]}